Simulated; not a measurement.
{"formula": "NaTlZn2Br6", "space_group": "C2/c", "property": "Bader charges", "method": {"name": "r²SCAN+rVV10, with Bader's analysis of the density", "program": "our DFT code", "known_error": "In our tests on over 100 crystals, our DFT code's and VASP's mean charges of an element differed by 0.01 e in the median, and by about 0.3 e at most, in perchlorates, where our DFT code's match a calculation with all the electrons."}, "notes": ["A Bader charge is not an oxidation state: in a salt it's usually smaller, and in an alloy it also counts how the atoms share the space.", "Our own script averages the atoms' charges, and gives any maximum of the density on a bond between two like atoms of a non-metal or metalloid to those atoms.", "The values leave out spin–orbit coupling.", "The remaining notes are on the crystal's structure and ground state.", "Without spin–orbit coupling, the gap in r²SCAN+rVV10 of a halide of Tl or Pb is typically about 10% too narrow.", "With spin–orbit coupling a gap in r²SCAN+rVV10 is usually too narrow, so it needn't be nearer the real one than the gap without."], "values": {"mean_charges_e": {"Na": 0.88, "Tl": 0.7, "Zn": 1.04, "Br": -0.61}, "mean_basin_volumes_Å3": {"Na": 10.2, "Tl": 32.0, "Zn": 13.9, "Br": 40.5}}, "structure": {"cell": {"a": 13.681, "b": 13.703, "c": 6.806, "beta": 97.28}, "sites": [["Na", "4e", 0, 0.2126, 0.25], ["Tl", "4e", 0, 0.5972, 0.25], ["Zn", "8f", 0.1999, 0.0834, 0.7856], ["Br", "8f", 0.1233, 0.2195, 0.6211], ["Br", "8f", 0.1259, 0.3963, 0.191], ["Br", "8f", 0.1497, 0.0713, 0.1202]], "relaxed_in": "r²SCAN+rVV10", "starting_structure": "a calculated one from the Alexandria database"}, "ground_state": {"method": "r²SCAN+rVV10", "program": "our DFT code", "energy_above_hull_meV_per_atom": 47, "magnetic_order": "none"}, "run_times": {"this_property": ["Our DFT code, r²SCAN+rVV10 single point with Bader charges (20 atoms, 64 k-points): 25 s on 16 vCPUs (Intel Xeon)."]}}